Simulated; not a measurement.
{"formula": "NiFe2Se4", "space_group": "Cm", "property": "Bader charges", "method": {"name": "r²SCAN, with Bader's analysis of the density", "program": "our DFT code", "known_error": "In our tests on over 100 crystals, our DFT code's and VASP's mean charges of an element differed by 0.01 e in the median, and by about 0.3 e at most, in perchlorates, where our DFT code's match a calculation with all the electrons."}, "notes": ["Sites are numbered by element in the order of the structure's list, and are given only where an element's atoms differ by 0.05 e or more.", "A Bader charge is not an oxidation state: in a salt it's usually smaller, and in an alloy it also counts how the atoms share the space.", "Our own script averages the atoms' charges, and gives any maximum of the density on a bond between two like atoms of a non-metal or metalloid to those atoms.", "Electrons between the atoms, as in an electride, count as an atom's unless the density has a maximum there.", "The remaining notes are on the crystal's structure and ground state.", "Without a U, r²SCAN can turn an insulating sulfide or selenide with moments into a metal, as r²SCAN did GaV₄S₈ in our tests, though most such metals had no gap in HSE06 either.", "r²SCAN can give a metal moments that are too large, or that the real one lacks, and can choose the wrong order."], "values": {"mean_charges_e": {"Ni": 0.64, "Fe": 1.05, "Se": -0.68}, "charges_of_unlike_sites_e": {"Se1": -0.68, "Se2": -0.62, "Se3": -0.7, "Se4": -0.72}, "mean_basin_volumes_Å3": {"Ni": 11.1, "Fe": 10.9, "Se": 24.2}}, "structure": {"cell": {"a": 12.952, "b": 3.602, "c": 6.238, "beta": 117.1}, "sites": [["Ni", "2a", 0, 0, 0], ["Fe", "2a", 0.2603, 0, 0.2873], ["Fe", "2a", 0.5217, 0, 0.5807], ["Se", "2a", 0.1474, 0, 0.8402], ["Se", "2a", 0.3771, 0, 0.7337], ["Se", "2a", 0.6221, 0, 0.3005], ["Se", "2a", 0.8958, 0, 0.2561]], "relaxed_in": "r²SCAN", "starting_structure": "a calculated one from the Alexandria database"}, "ground_state": {"method": "r²SCAN", "program": "our DFT code", "energy_above_hull_meV_per_atom": 84, "magnetic_order": "ferrimagnetic"}, "run_times": {"this_property": ["Our DFT code, r²SCAN single point with Bader charges (7 atoms, 768 k-points, spin-polarised): 3.2 min on 16 vCPUs (Intel Xeon)."]}}